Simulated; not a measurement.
{"formula": "Gd3Fe5O12", "space_group": "Ia-3d", "property": "effective masses", "method": {"name": "r²SCAN+U without spin–orbit coupling or phonons, as the bare bands' conductivity masses, averaged over each edge's carriers at 300 K", "program": "The DFT code and BoltzTraP2 26.3.1", "known_error": "We have no test on magnets, whose masses depend strongly on the functional and the U."}, "notes": ["The distance to the next band is the least at one k-point, among the states within 0.1 eV of the edge.", "A density-of-states mass is that of one band with both spins which would hold as many carriers.", "Spin–orbit coupling on its heavy atoms can change the masses markedly.", "The moments are held in their order, which a real crystal may have lost at 300 K. Another order, even of nearly the same energy, can halve or double a heavy mass.", "These masses can depend strongly on the U, and with the same U two codes differed by a quarter in one of our tests. Real carriers in such a crystal may hop as small polarons, which are left out.", "The remaining notes are on the crystal's structure and ground state.", "In our tests on oxides, the gap in r²SCAN with a U missed measured ones by 0.5 eV on average, and was about as often too wide as too narrow.", "r²SCAN+U can choose the wrong magnetic order, or give one to a crystal that really has none."], "values": {"electron_mass_mₑ": 1.0, "electron_density_of_states_mass_mₑ": 0.64, "effective_density_of_conduction_states_at_300_K_per_cm3": 1.3e+19, "conduction_bottom_at": "Γ", "distance_to_the_next_conduction_band_of_its_spin_eV": 0.64, "distance_to_the_conduction_bottom_of_the_other_spin_eV": 0.71, "hole_mass_mₑ": 2.2, "hole_density_of_states_mass_mₑ": 3.0, "effective_density_of_valence_states_at_300_K_per_cm3": 1.3e+20, "valence_top_at": "Γ", "distance_to_the_next_valence_band_of_its_spin_eV": 0.0, "distance_to_the_valence_top_of_the_other_spin_eV": 0.03}, "structure": {"cell": {"a": 12.48}, "sites": [["Gd", "24c", 0.125, 0, 0.25], ["Fe", "16a", 0, 0, 0], ["Fe", "24d", 0.375, 0, 0.25], ["O", "96h", 0.0278, 0.0556, 0.65]], "relaxed_in": "r²SCAN+U (U = 2.5 eV on Fe)", "starting_structure": "a measured one from the Crystallography Open Database"}, "ground_state": {"method": "r²SCAN+U", "program": "dft", "energy_above_hull_meV_per_atom": 0, "magnetic_order": "ferrimagnetic"}, "notes_on_the_results": {"notes": ["Three bands of one spin meet at the valence top, to within 5 meV."]}, "run_times": {"this_property": ["r²SCAN+U single point with band energies, 13 runs (80 atoms, 4×4×4 k-mesh, spin-polarised): from 2.0 min (bands at 8 k-points) to 10 min (bands at 80 k-points) on 16 vCPUs (Intel Xeon), summing to 77 min.", "BoltzTraP2, band interpolation and Boltzmann transport (80 atoms, 25 bands, 121 irreducible k-points): 6 s on 4 vCPUs (AMD EPYC).", "Together these used 21 vCPU-hours."]}}